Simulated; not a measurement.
{"property": "core-level binding energies and their shifts (XPS)", "surface": "amorphous Ta₂O₅ with 4.7 OH per nm²", "species": "What this step leaves on the surface.", "step": "First ligand exchange, on amorphous Ta₂O₅ with 4.7 OH per nm²: AlCl₃ monomer binds at O–H and loses Cl as HCl", "equation": "O–H* + AlCl₃ → O–AlCl₂* + HCl", "notation": "A star marks what is bound to the surface. AlCl₃ arrives as a monomer. Such compounds can form dimers or chains, and the energies leave out what it takes to part those.", "molecules": ["AlCl₃, aluminium trichloride", "HCl, hydrogen chloride"], "structure_from": "r²SCAN+rVV10 in our DFT code relaxed it, after a search with a learned potential. In that functional the step's energy is -2.06 eV, where a negative one is downhill. That doesn't show that the step occurs, and the product may have lower forms.", "series": ["Core levels after a step on several surfaces: AlCl₃ monomer binds at X–H and loses Cl as HCl, changing the surface", "Core levels after a step on amorphous Ta₂O₅ with 4.7 OH per nm²: AlL₃ binds at O–H and loses L as HL, changing the ligand L", "Core levels after a step on amorphous Ta₂O₅ with 4.7 OH per nm²: AlCl₃ monomer loses one Cl after another, the first as it arrives from the gas, changing the number of ligands already lost"], "slab": "The slab was cut from a glass that the learned potential PET-MAD-S 1.6 quenched from the melt, and that r²SCAN+rVV10 relaxed to zero stress. Its lower part is held, and carries three split water molecules. That potential placed the water, and annealed the slab, and r²SCAN+rVV10 then chose among several forms. Here its cell has 66 O, 24 Ta, 11 H, Al and 2 Cl in all, on 1.27 nm², which makes 0.79 of the added species per nm². This is one patch of 1.3 nm² of one glass, whose sites differ from each other and from other patches'. The clean face is metastable, as a rearranged form of a slab of 102 atoms lies about 1.0 eV lower in r²SCAN+rVV10.", "definition": "A binding energy is the energy that takes one electron out of that atom's core shell, with the other electrons relaxed and the nuclei held, as in the main line of an X-ray photoelectron spectrum (XPS). It counts from the clean face's vacuum level, with the substrate's own lines held where they are on the clean face, as spectra are aligned in practice. A measured spectrum counts from the sample's Fermi level, and so lies several eV lower, so it's the distances between the lines here, the substrate's included, that compare with one. A shift is this line less the other, so that a positive one is a higher binding energy. Its initial-state part is the change in the depth of the shell's Kohn–Sham level without a hole, and its final-state part is the rest, which is negative where the hole is better screened. Satellites, multiplets and vibrations are left out.", "method": "Plane-wave PAW DFT in VASP 6.6.1, in r²SCAN, HSE06 and PBEsol, all on that one structure, with a cutoff of 450 eV, real-space projectors, Gaussian smearing of 0.05 eV, the Γ point, and the Coulomb kernel cut off across the vacuum. The PAW files are O, Ta_pv, H, Al_GW and Cl_GW. Each energy is the difference of two self-consistent total energies, with and without the hole (ΔSCF). The hole is spherical and has no spin, and the rest of the core is frozen. The runs have no spin. The electron leaves the slab. Our own classical correction turns the thin slab, with a hole in every cell, into a thick solid with one hole. It treats the hole as a charge in a layered dielectric (after Komsa and Pasquarello, Phys. Rev. Lett. 110, 095505, 2013), whose permittivity is the slab's own answer to a field in r²SCAN. With a hole the bands' fillings are held, with few or no empty bands, so VASP's warnings of too few bands and of their order are expected. The energy is minimised until a step gains under 3 meV, or for at most 16 steps (twice, if those still gain over 30), in PBEsol from the ground state's orbitals, and then in each other functional from the last one's. That aims at the state which grows out of the ground state, though where the hole pulls an empty level down, electrons can drift into it. Charges are Bader's, from critic2, and count the hole's own. They're only a rough guide to a shift, since a hole makes its atom's basin swell, and the border between two atoms of one element moves easily. So a species' gain of Bader electrons overstates what the hole draws from the slab, most of all where its atom is bonded to the surface. A bond here is a distance within about 0.4 Å of the sum of two covalent radii. For H that is 0.3 Å, so a line's fragment may be named without an H that bridges to the surface.", "scale": "The calculation gives only differences, so each functional is made to match one measured line of each element, which no shift depends on: Al 2p3/2 at 72.7 eV from the Fermi level in aluminium (as given by Preobrajenski et al., 2021), with HSE06 made to match r²SCAN on AlCl3 gas instead; Cl 2p3/2 at 207.39 eV in HCl gas (as given by Beach, 1985); O 1s at 539.9 eV in H2O gas (as given by Ozaki et al., 2016); Ta 4f7/2 at 21.6 eV from the Fermi level in tantalum (as given by the X-Ray Data Booklet), with HSE06 made to match r²SCAN on TaCl5 gas instead. ", "known_errors": "Our lab check was on OH, water and small molecules on oxides, half of them on TiO₂. r²SCAN missed 14 measured shifts between two lines of one element in one sample by 0.30 eV on average, or 11% of their mean size (HSE06 by 0.31 eV and PBEsol by 0.29 eV), and by 1.1 at most, and had the right sign in 14 of the 14 of 0.2 eV or more. It missed 4 distances between lines of unlike elements by 0.34 eV on average, or 0.16% (HSE06 by 0.26 eV and PBEsol by 0.53 eV), and by 0.5 at most. That met our own marks. It had no case like this one, with such a species on this sort of substrate, so these values' errors may be larger. The scale of Al and Ta is set in a metallic crystal, and carries over to other materials less well. On such scales r²SCAN's binding energies of gases were off from measurements by -0.1 to +0.1 eV for Sn, -1.2 to -0.3 eV for Ti, -1.1 to -0.3 eV for Cr, +0.3 to +0.4 eV for Fe and +0.2 to +0.9 eV for Co (at most 0.3%), and no other element was tested. A distance between such a line and another element's has that error too, and shifts between like compounds should be surer. On the molecules by which we chose the PAW files, r²SCAN's shifts differed on average from those of all-electron PySCF, whose whole core relaxes, by 0.15 eV for Al (6%; 6 molecules; 0.09 eV in the final-state part alone), 0.09 eV for Cl (3%; 7 molecules; 0.03 eV in the final-state part alone), 0.03 eV for O (2%; 8 molecules; 0.05 eV in the final-state part alone) and 0.19 eV for Ta (6%; 3 molecules; 0.07 eV in the final-state part alone). In tests on a few insulators and semiconductors, a line moved by 0.03 eV on average and 0.16 at most with the holes twice as far apart, at the same coverage (21 holes, in PBEsol); by 0.03 eV on average and 0.10 at most with a thicker slab (9 holes, in PBEsol); by 0.01 eV on average and 0.08 at most with a finer k-mesh (15 holes, in PBEsol); by 0.03 eV on average and 0.13 at most with a cutoff of 600 eV and exact projectors (9 holes, in r²SCAN). Between our thin slabs of one compound, the distance of the substrate's own lines from each other varies by up to about 0.4 eV (0.7 in SrTiO₃). No shift of a surface species from a free molecule was checked against measurements, and such a one also has the error of the face's vacuum level. The lines are for this coverage, and include the field of the species in the other cells. In three PBEsol tests outside metals, a quarter of the coverage moved a line by 0.14 to 0.37 eV, or 14 to 27% of the species' change to the vacuum level. A line also depends on its structure: bonds 0.02 Å shorter moved one molecule's Hf 4f by 0.22 eV.", "doubts_on_the_structure": ["Each line's atom is described by its bonds in the structure that was used."], "substrate": {"about": "Its own lines are of a hole on one atom near the clean slab's middle, which is only 6 Å under its outermost atoms, moved by their initial-state shifts to the mean of that element's atoms there.", "binding_energy_eV": {"Ta 4f7/2": {"r²SCAN": 31.09, "HSE06": 31.19, "PBEsol": 30.48}, "O 1s": {"r²SCAN": 535.23, "HSE06": 535.32, "PBEsol": 535.34}}, "standard_deviation_of_those_atoms'_levels_in_r²SCAN_eV": {"Ta": 0.24, "O": 0.39}, "electronic_permittivity_in_the_slab's_middle_in_r²SCAN": 4.7, "change_of_the_vacuum_level_from_the_clean_face's_in_r²SCAN_eV": 1.27}, "lines": [{"line": "Al 2p3/2", "atom": "Al1", "which_is": "Al in AlCl2, bonded to 2 Cl, and to 3 O of the surface", "atoms_like_it_with_itself": 1, "bond_lengths_ang": {"Cl": [2.16, 2.18], "surface O": [1.87, 1.89, 1.9]}, "height_over_the_clean_face's_outermost_heavy_atom_ang": -0.1, "binding_energy_eV": {"r²SCAN": 79.21, "HSE06": 79.2, "PBEsol": 78.93}, "shifts": [{"from": "free AlCl3's Al bonded to 3 Cl", "eV": {"r²SCAN": -3.43, "HSE06": -3.44, "PBEsol": -3.48}, "initial-state_part_in_r²SCAN_eV": -2.26, "final-state_part_in_r²SCAN_eV": -1.17}], "in_r²SCAN": {"bader_charge_without_and_with_the_hole_e": [2.47, 2.79], "species'_gain_of_bader_electrons_with_the_hole": 0.31, "correction_for_the_hole's_images_already_included_eV": 2.75}}, {"line": "Cl 2p3/2", "atom": "Cl2", "which_is": "Cl in AlCl2, bonded to Al", "atoms_like_it_with_itself": 1, "bond_lengths_ang": {"Al": [2.16]}, "height_over_the_clean_face's_outermost_heavy_atom_ang": 1.9, "binding_energy_eV": {"r²SCAN": 202.91, "HSE06": 202.93, "PBEsol": 202.95}, "shifts": [{"from": "free AlCl3's Cl bonded to Al", "eV": {"r²SCAN": -3.52, "HSE06": -3.5, "PBEsol": -3.5}, "initial-state_part_in_r²SCAN_eV": -2.56, "final-state_part_in_r²SCAN_eV": -0.96}], "in_r²SCAN": {"bader_charge_without_and_with_the_hole_e": [-0.82, 0.03], "species'_gain_of_bader_electrons_with_the_hole": 0.12, "correction_for_the_hole's_images_already_included_eV": 3.0}}, {"line": "Cl 2p3/2", "atom": "Cl3", "which_is": "Cl in AlCl2, bonded to Al", "atoms_like_it_with_itself": 1, "bond_lengths_ang": {"Al": [2.18]}, "hydrogen_bonds": ["accepted from O, 2.31 Å from the H"], "height_over_the_clean_face's_outermost_heavy_atom_ang": 0.2, "binding_energy_eV": {"r²SCAN": 203.14, "HSE06": 203.15, "PBEsol": 203.16}, "shifts": [{"from": "free AlCl3's Cl bonded to Al", "eV": {"r²SCAN": -3.29, "HSE06": -3.28, "PBEsol": -3.28}, "initial-state_part_in_r²SCAN_eV": -2.06, "final-state_part_in_r²SCAN_eV": -1.23}], "in_r²SCAN": {"bader_charge_without_and_with_the_hole_e": [-0.81, 0.01], "species'_gain_of_bader_electrons_with_the_hole": 0.13, "correction_for_the_hole's_images_already_included_eV": 2.76}}, {"line": "O 1s", "atom": "O4", "which_is": "surface O bonded to H and Ta, and to Al of the species", "atoms_like_it_with_itself": 2, "bond_lengths_ang": {"H": [0.96], "Ta": [2.08], "species Al": [1.87]}, "height_over_the_clean_face's_outermost_heavy_atom_ang": -0.8, "binding_energy_eV": {"r²SCAN": 536.91, "HSE06": 536.93, "PBEsol": 536.88}, "shifts": [{"from": "the substrate's own line", "eV": {"r²SCAN": 1.68, "HSE06": 1.61, "PBEsol": 1.54}, "initial-state_part_in_r²SCAN_eV": 0.28, "final-state_part_in_r²SCAN_eV": 1.4}], "in_r²SCAN": {"bader_charge_without_and_with_the_hole_e": [-1.37, null], "range_of_the_like_atoms'_initial-state_shifts_from_this_one_eV": [0.0, 0.19], "correction_for_the_hole's_images_already_included_eV": 2.6}}, {"line": "O 1s", "atom": "O5", "which_is": "surface O bonded to 2 Ta, and to Al of the species", "atoms_like_it_with_itself": 1, "bond_lengths_ang": {"Ta": [2.01, 2.02], "species Al": [1.9]}, "height_over_the_clean_face's_outermost_heavy_atom_ang": -1.9, "binding_energy_eV": {"r²SCAN": 535.23, "HSE06": 535.28, "PBEsol": 535.31}, "shifts": [{"from": "the substrate's own line", "eV": {"r²SCAN": 0.0, "HSE06": -0.03, "PBEsol": -0.03}, "initial-state_part_in_r²SCAN_eV": -0.4, "final-state_part_in_r²SCAN_eV": 0.4}], "in_r²SCAN": {"bader_charge_without_and_with_the_hole_e": [-1.34, -0.81], "correction_for_the_hole's_images_already_included_eV": 2.45}}], "agreement_of_the_functionals": {"shifts_whose_sign_they_agree_on": 4, "shifts_whose_sign_they_disagree_on": 0, "other_shifts_within_0.1_eV_of_zero_in_one_or_more": 1, "their_mean_span": "0.05 eV, or 2% of the shifts' mean size"}, "clean_face's_top_atoms'_binding_energies_in_r²SCAN_eV": ["O bonded to H and Ta, 1.2 Å deep: 535.55", "O bonded to H and Ta, 0.3 Å deep: 537.35", "O bonded to H and 2 Ta, 1.8 Å deep: 536.95", "O bonded to 2 Ta, 3.0 Å deep: 535.31", "O bonded to 3 Ta, 2.8 Å deep: 535.59"], "structure": {"about": "In Å, with z along the outward normal. The atoms with lines are numbered, and the rest of the species and the slab's nearest atoms follow.", "cell_ang": [[11.128, 0.0, 0.0], [-0.443, 11.412, 0.0], [0.0, 0.0, 24.0]], "atoms": ["Al1 0.00 0.00 0.00", "Cl2 -0.96 0.14 1.93", "Cl3 1.86 -1.12 0.22", "O4 -1.32 -1.09 -0.76", "O5 0.15 0.40 -1.86", "H -1.90 -1.66 -0.26", "O 0.56 1.81 -0.02", "Ta 0.84 2.28 -2.01", "Ta -1.18 -0.79 -2.82", "H 2.79 0.54 -1.09", "H 0.72 2.33 0.77", "O 2.74 1.24 -1.77", "O -0.84 2.86 -2.56", "O -2.37 0.71 -2.91", "O 0.32 -2.22 -2.71", "O 1.54 1.97 -3.76", "O -2.45 -2.10 -3.22", "O -0.46 -0.43 -4.57", "Ta 2.99 0.69 -3.74", "H 3.34 -4.28 0.10", "O 3.42 -0.99 -2.97"]}, "run_times": ["the ground state of a slab in VASP, in PBEsol and then r²SCAN and then HSE06, with its answer to a field (104 atoms): 1,356 s on 16 vCPUs (AMD EPYC).", "a core hole of a slab in VASP, in PBEsol and then r²SCAN and then HSE06, 5 runs (104 atoms): 596 to 1,389 s each on 16 vCPUs (AMD EPYC, Intel Xeon)."]}